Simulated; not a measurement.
{"formula": "TlCdCl3", "space_group": "Pnma", "property": "orbital make-up of the electronic states", "method": {"name": "r²SCAN+rVV10, with Löwdin's projections of the states", "program": "our DFT code", "known_error": "In our tests on 61 crystals, our DFT code and VASP agreed within 0.05 eV on a centre and 1 point on a share nine times in ten, but another choice of orbitals often changes a share by 10 to 60% of itself, and typically moves a centre by 0.1 eV, or by 0.3 for an early metal's d and 0.7 for a metal's p."}, "notes": ["Our DFT code projects the states on free atoms' orbitals, made orthogonal by Löwdin's method, and our own script averages over energy, so counts and shares are approximate.", "A shell's centre is the mean energy of the middle 80% of its filled states, over all its element's atoms, and its marks are the means around their 10% and 90% points. Its count includes its share of the bonds, so a formally empty shell has one too.", "In our tests against measurement (in arXiv:1505.05245 and arXiv:2007.11150), r²SCAN put the d states of Zn and Cd 1.6 to 3.2 eV too high.", "Energies are from the valence-band top, and states are counted down to −17 eV. A shell may have gaps between its marks, so its centre is a mean and needn't be a level. Weight in a distant band can pull a mark far out, and the centre too.", "The shares of the highest filled and the lowest empty state are means over any states that are degenerate with them. Those within 0.3 eV can differ, since a flatter band nearby can outweigh that state.", "The rest of the states lies in shells that aren't named, such as most elements' outer s, or in no orbital, as between the atoms. Most metals' empty p shells aren't projected on, so their neighbours' counts and shares take in part of that weight.", "These states are calculated without spin–orbit coupling, which would split Tl 6p.", "The remaining notes are on the crystal's structure and ground state.", "Without spin–orbit coupling, the gap in r²SCAN+rVV10 of a halide of Tl or Pb is typically about 10% too narrow.", "With spin–orbit coupling a gap in r²SCAN+rVV10 is usually too narrow, so it needn't be nearer the real one than the gap without."], "structure": {"cell": {"a": 8.857, "b": 3.942, "c": 14.735}, "sites": [["Tl", "4c", 0.0702, 0.25, 0.176], ["Cd", "4c", 0.3323, 0.25, 0.9431], ["Cl", "4c", 0.2096, 0.25, 0.7876], ["Cl", "4c", 0.3341, 0.25, 0.5048], ["Cl", "4c", 0.4751, 0.25, 0.103]], "relaxed_in": "r²SCAN+rVV10", "starting_structure": "a calculated one from the Materials Project"}, "values": {"filled_shells": {"Tl 6s": {"electrons_per_atom": 1.9, "centre_eV": -3.05, "lower_mark_eV": -4.7, "upper_mark_eV": -0.5}, "Tl 6p": {"electrons_per_atom": 0.8, "centre_eV": null, "lower_mark_eV": null, "upper_mark_eV": -1.5}, "Cd 4d": {"electrons_per_atom": 10.0, "centre_eV": -7.31, "lower_mark_eV": -7.5, "upper_mark_eV": -6.8}, "Cl 3p": {"electrons_per_atom": 5.6, "centre_eV": -2.18, "lower_mark_eV": -4.1, "upper_mark_eV": -1.0}}, "shares_within_0.3_eV_of_the_valence_band_top_percent": {"Cl 3p": 63, "Tl 6s": 34, "Tl 6p": 1, "Cd 4d": 1, "the rest": 1}, "shares_within_0.3_eV_of_the_conduction_band_bottom_percent": {"Tl 6p": 63, "Cl 3p": 10, "Tl 6s": 1, "the rest": 26}, "shares_of_the_highest_filled_state_percent": {"Cl 3p": 65, "Tl 6s": 33, "Tl 6p": 1, "Cd 4d": 1, "the rest": 1}, "shares_of_the_lowest_empty_state_percent": {"Tl 6p": 80, "Cl 3p": 7, "the rest": 13}}, "ground_state": {"method": "r²SCAN+rVV10", "program": "our DFT code", "energy_above_hull_meV_per_atom": 0, "magnetic_order": "none"}, "notes_on_the_results": {"notes": ["Part of Tl 6p lies far down, among the s bands, which pull its lower mark down to −14.6 eV, and can pull its centre too, which comes out at −5.29 eV, so neither is given as a value."]}, "run_times": {"this_property": ["Our DFT code, r²SCAN+rVV10 single point with density of states (20 atoms, 63 k-points, 392-point k-mesh for the density of states): 30 s on 16 vCPUs (AMD EPYC)."]}}